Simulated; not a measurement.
{"material": "CuTe on 6H-SiC(0001)", "family": "contacts to silicon carbide", "design": {"semiconductor": "6H-SiC", "face": "(0001)", "contact": "CuTe"}, "name": "CuTe on 6H-SiC(0001)", "semiconductor": "6H-SiC", "semiconductor_face": "(0001)", "contact": "CuTe", "contact_structure": "relaxed from COD 1526237", "contact_space_group": "Pmmn", "spin": "none, so any magnetic order is left out", "terminating_element": null, "segregated_element": null, "method": "Periodic cells of alternating semiconductor and contact, each with two interfaces and its own orientation of the contact, which takes the strain. The learned potential PET-MAD chose each cell's endings and arrangement. Our DFT code then relaxed all but the semiconductor's middle in r²SCAN (PAW, 480 eV). A barrier joins r²SCAN's Fermi level to the bulk's HSE06 band edges through the electrostatic potential in that middle, with spin–orbit coupling in the valence edge. It is the named face's, and the interface energy is the mean of that face's and the opposite one's. The interface energy is against the bulk semiconductor and the strained contact, whose strain energy is the learned potential's, at the chemical potentials given, which are in the middle of any range that is left free, and against the pure element for any added atoms. That with no reservoir has each cell at the potentials that favour it least, of those that the two crystals allow. A relaxation has settled once its forces are under 0.12 eV/Å and the next step promises under 0.03 eV, or once they are under 0.35 eV/Å and two steps have gained under 0.03 eV.", "check_against_measurements": {"summary": "This method failed its comparison with measurements on such contacts. Against 8 published barriers of cleanly laid or reacted contacts on bare 6H-SiC, it was 0.39 eV off (root mean square), and 0.18 eV too high on average. Seven more, on oxygen-covered 3C-SiC, were 0.71 eV too low. Over all 15, the difference between two contacts was 0.51 eV off, which is worse than the 0.41 eV of predicting none, and had the right sign in only 12 of 23 pairs that differ by 0.2 eV or more. Most compounds, and interface energies, are unchecked. The calculated gaps are 0.11 to 0.14 eV under the measured ones in Hara's thesis (Kyoto University). So these values are this method's, and aren't known to be a real contact's.", "properties": {}}, "notes": ["on this polar face the barrier is rough, as the potential's slope in the semiconductor's middle is followed in a straight line to the face", "every interface is clean and at 0 K; the search lets the outer 3 to 4 Å of each crystal mix, which for a reactive metal can take up most or all of the contact, as that may be only 11 Å thick", "the search is short and can miss the lowest arrangement, and the barriers have no image lowering or band bending", "the k-mesh is shifted to leave out the zone's centre, so states at a band's very edge aren't sampled; a negative barrier means that the Fermi level lies in the band, and its size is rough", "VASP supplied the band edges' small steps from the k-mesh to the true extrema, and the spin–orbit shift", "the search could add or remove outer atoms, so the element that meets the contact needn't be the one that usually ends this face"], "caution": "Some of these results are doubtful; see the notes after them.", "electron_barrier_eV": 0.71, "hole_barrier_eV": 2.2, "hse06_band_gap_eV": 2.91, "interface_energy_J_per_m2": 1.81, "interface_energy_with_no_reservoir_J_per_m2": 2.13, "values_are": "means over the cells", "cells_without_a_result": 0, "barrier_standard_error_eV": 0.19, "barrier_standard_error_is": "from the 0.27 eV by which such a contact's cells usually scatter", "chemical_potentials_against_the_elements_eV": {"Si": -0.36, "C": -0.36, "Cu": -0.08, "Te": -0.08}, "cells": [{"contact_face": "(100)", "contact_strains_percent": [1.5, -4.2], "area_angstrom2": 57.4, "formula": "C56Cu19Si61Te18", "electron_barrier_eV": 0.79, "hole_barrier_eV": 2.12, "interface_energy_J_per_m2": 1.68, "rough_electron_barrier_at_the_opposite_face_eV": 1.93, "k_mesh": [4, 4, 1], "largest_force_eV_per_angstrom": 0.05, "relaxation_settled": true, "thickest_mixed_layer_angstrom": 0.0, "contact_atoms": 37, "contact_atoms_over_3.6_angstrom_from_the_semiconductors": 24, "structure_from_the_learned_potential": {"lattice_angstrom": [[-1.538, 7.993, 0.0], [-6.153, -5.329, 0.0], [-1.234, 0.387, 36.714]], "species": ["Te", "Te", "Cu", "Cu", "Cu", "Cu", "Te", "Te", "Te", "Te", "Cu", "Cu", "Cu", "Si", "Si", "Si", "Si", "Si", "C", "C", "C", "C", "C", "C", "C", "Si", "Si", "Si", "Si", "Si", "Si", "Si", "C", "C", "C", "C", "C", "C", "C", "Si", "Si", "Si", "Si", "Si", "Si", "Si", "C", "C", "C", "C", "C", "C", "C", "Si", "Si", "Si", "Si", "Si", "Si", "Si", "C", "C", "C", "C", "C", "C", "C", "Si", "Si", "Si", "Si", "Si", "Si", "Si", "C", "C", "C", "C", "C", "C", "C", "Si", "Si", "Si", "Si", "Si", "Si", "Si", "C", "C", "C", "C", "C", "C", "C", "Si", "Si", "Si", "Si", "Si", "Si", "Si", "C", "C", "C", "C", "C", "C", "C", "Si", "Si", "Si", "Si", "Si", "Si", "Si", "C", "C", "C", "C", "C", "C", "C", "Si", "Si", "Si", "Si", "Si", "Si", "Si", "Cu", "Cu", "Cu", "Te", "Te", "Te", "Te", "Cu", "Cu", "Te", "Cu", "Te", "Cu", "Cu", "Te", "Te", "Cu", "Cu", "Te", "Te", "Cu", "Cu", "Te", "Te"], "cartesian_positions_angstrom": [[-2.519, 0.014, -14.815], [-3.278, 3.965, -14.82], [-2.081, 6.263, -14.928], [-1.258, 2.344, -14.675], [-0.182, 0.363, -13.709], [-1.042, 4.518, -13.39], [-6.145, 1.472, -12.746], [-5.851, -2.824, -12.456], [-3.442, 3.977, -11.35], [-3.254, -0.015, -11.232], [-1.67, 5.844, -11.112], [-6.417, 2.17, -9.894], [-2.68, 2.063, -9.772], [-1.188, -0.572, -9.753], [-6.334, -3.696, -9.691], [-1.126, 4.055, -9.69], [-4.779, -1.334, -9.67], [-5.327, 4.416, -9.657], [-1.534, -0.872, -7.915], [-4.675, 4.435, -7.882], [-6.16, 1.787, -7.904], [-1.516, 4.41, -7.883], [-4.614, -0.898, -7.85], [-3.056, 1.791, -7.838], [-6.152, -3.544, -7.783], [-3.09, 5.318, -7.343], [-4.616, 2.63, -7.295], [-3.07, 0.035, -7.288], [-6.151, 0.04, -7.274], [-7.656, 2.65, -7.221], [-1.564, 2.646, -7.188], [-4.629, -2.659, -7.159], [-4.616, -2.664, -5.298], [-6.153, 0.005, -5.358], [-3.077, -0.005, -5.362], [-4.619, 2.665, -5.355], [-0.006, -0.005, -5.328], [-1.535, 2.669, -5.306], [-3.079, 5.324, -5.403], [-6.16, -3.557, -4.705], [-1.537, 4.448, -4.731], [-4.614, -0.878, -4.721], [-6.148, 1.778, -4.727], [-1.546, -0.897, -4.736], [-3.084, 1.776, -4.73], [-4.606, 4.431, -4.73], [-6.153, -3.553, -2.831], [-1.538, 4.441, -2.831], [-4.615, -0.888, -2.831], [-6.153, 1.776, -2.831], [-1.538, -0.888, -2.831], [-3.077, 1.776, -2.831], [-4.615, 4.441, -2.831], [-1.538, 0.888, -2.204], [-3.077, 3.553, -2.204], [-6.153, -1.776, -2.204], [-1.538, 6.217, -2.204], [-3.077, -1.776, -2.204], [-4.615, 0.888, -2.204], [-6.153, 3.553, -2.204], [-1.538, 0.888, -0.317], [-3.077, 3.553, -0.317], [-6.153, -1.776, -0.317], [-1.538, 6.217, -0.317], [-3.077, -1.776, -0.317], [-4.615, 0.888, -0.317], [-6.153, 3.553, -0.317], [-4.615, -2.664, 0.314], [-6.153, 0.0, 0.314], [-3.077, 0.0, 0.314], [-4.615, 2.664, 0.314], [0.0, 0.0, 0.314], [-1.538, 2.664, 0.314], [-3.077, 5.329, 0.314], [-4.615, -2.664, 2.206], [-6.153, 0.0, 2.206], [-3.077, 0.0, 2.206], [-4.615, 2.664, 2.206], [0.0, 0.0, 2.206], [-1.538, 2.664, 2.206], [-3.077, 5.329, 2.206], [-1.538, 0.888, 2.831], [-3.077, 3.553, 2.831], [-6.153, -1.776, 2.831], [-1.538, 6.217, 2.831], [-3.077, -1.776, 2.831], [-4.615, 0.888, 2.831], [-6.153, 3.553, 2.831], [-1.54, 0.89, 4.725], [-3.076, 3.554, 4.721], [-6.155, -1.778, 4.723], [-1.536, 6.218, 4.729], [-3.075, -1.775, 4.725], [-4.617, 0.891, 4.723], [-6.152, 3.552, 4.726], [-6.153, -3.555, 5.343], [-1.539, 4.439, 5.344], [-4.617, -0.886, 5.337], [-6.152, 1.778, 5.355], [-1.537, -0.886, 5.347], [-3.08, 1.78, 5.342], [-4.612, 4.44, 5.343], [-4.621, -0.883, 7.227], [-4.61, 4.441, 7.237], [-3.083, 1.783, 7.238], [-6.15, -3.554, 7.242], [-1.543, 4.435, 7.244], [-1.535, -0.881, 7.25], [-6.148, 1.776, 7.267], [-4.605, -2.657, 7.84], [-3.087, 0.008, 7.846], [-3.08, 5.332, 7.856], [-1.542, 2.653, 7.853], [-6.16, -0.01, 7.865], [-7.685, 2.669, 7.873], [-4.609, 2.675, 7.887], [-4.601, -2.643, 9.728], [-3.094, 0.008, 9.737], [-3.086, 5.341, 9.77], [-1.544, 2.633, 9.77], [-6.182, -0.025, 9.784], [-7.68, 2.676, 9.815], [-4.611, 2.684, 9.821], [-1.555, -0.867, 10.352], [-6.116, -3.516, 10.342], [-1.584, 4.404, 10.354], [-4.618, -0.883, 10.394], [-6.147, 1.755, 10.4], [-4.628, 4.48, 10.446], [-3.084, 1.757, 10.434], [-4.517, -0.789, 12.718], [-4.72, 4.979, 12.788], [-3.286, 1.474, 12.796], [-2.389, 3.9, 12.83], [-1.814, -0.676, 12.868], [-5.93, 1.419, 12.891], [-5.745, -3.149, 12.901], [-4.593, -1.898, 15.066], [-2.502, 2.64, 15.245], [-3.944, 0.508, 15.544], [-2.335, -1.452, 16.221], [-4.677, 4.112, 15.629], [-1.696, 0.8, 16.993], [-2.472, 4.675, 16.981], [-7.513, 1.684, 17.08], [-6.648, -2.271, 16.759], [-2.305, 2.723, 18.804], [-1.864, -1.357, 18.832], [-4.461, 4.277, 18.876], [-3.718, 0.463, 18.884], [-1.536, 0.809, 20.356], [-2.291, 4.759, 20.441], [-7.32, 1.738, 20.135], [-6.509, -2.249, 20.554]]}, "structure_relaxed_in_r2scan": {"lattice_angstrom": [[-1.538, 7.993, 0.0], [-6.153, -5.329, 0.0], [-1.314, 0.462, 36.693]], "species": ["Te", "Te", "Cu", "Cu", "Cu", "Cu", "Te", "Te", "Te", "Te", "Cu", "Cu", "Cu", "Si", "Si", "Si", "Si", "Si", "C", "C", "C", "C", "C", "C", "C", "Si", "Si", "Si", "Si", "Si", "Si", "Si", "C", "C", "C", "C", "C", "C", "C", "Si", "Si", "Si", "Si", "Si", "Si", "Si", "C", "C", "C", "C", "C", "C", "C", "Si", "Si", "Si", "Si", "Si", "Si", "Si", "C", "C", "C", "C", "C", "C", "C", "Si", "Si", "Si", "Si", "Si", "Si", "Si", "C", "C", "C", "C", "C", "C", "C", "Si", "Si", "Si", "Si", "Si", "Si", "Si", "C", "C", "C", "C", "C", "C", "C", "Si", "Si", "Si", "Si", "Si", "Si", "Si", "C", "C", "C", "C", "C", "C", "C", "Si", "Si", "Si", "Si", "Si", "Si", "Si", "C", "C", "C", "C", "C", "C", "C", "Si", "Si", "Si", "Si", "Si", "Si", "Si", "Cu", "Cu", "Cu", "Te", "Te", "Te", "Te", "Cu", "Cu", "Te", "Cu", "Te", "Cu", "Cu", "Te", "Te", "Cu", "Cu", "Te", "Te", "Cu", "Cu", "Te", "Te"], "cartesian_positions_angstrom": [[-2.471, -0.05, -14.829], [-3.269, 3.949, -14.86], [-2.014, 6.218, -14.859], [-1.331, 2.311, -14.524], [-0.046, 0.381, -13.826], [-0.954, 4.475, -13.338], [-6.137, 1.445, -12.748], [-5.805, -2.899, -12.445], [-3.429, 3.968, -11.331], [-3.249, -0.062, -11.237], [-1.661, 5.822, -11.094], [-6.448, 2.241, -9.884], [-2.606, 2.013, -9.816], [-1.185, -0.568, -9.728], [-6.331, -3.684, -9.711], [-1.14, 4.032, -9.667], [-4.795, -1.33, -9.644], [-5.312, 4.414, -9.635], [-1.534, -0.867, -7.91], [-4.665, 4.441, -7.87], [-6.164, 1.794, -7.882], [-1.52, 4.414, -7.874], [-4.618, -0.895, -7.842], [-3.064, 1.799, -7.844], [-6.148, -3.538, -7.794], [-3.088, 5.326, -7.331], [-4.611, 2.638, -7.287], [-3.076, 0.043, -7.285], [-6.157, 0.043, -7.269], [-7.66, 2.658, -7.216], [-1.568, 2.645, -7.189], [-4.626, -2.659, -7.148], [-4.616, -2.662, -5.295], [-6.154, 0.007, -5.355], [-3.078, -0.004, -5.363], [-4.62, 2.666, -5.353], [-0.007, 0.001, -5.327], [-1.535, 2.669, -5.31], [-3.078, 5.328, -5.397], [-6.161, -3.552, -4.703], [-1.538, 4.449, -4.73], [-4.614, -0.876, -4.719], [-6.149, 1.781, -4.724], [-1.548, -0.894, -4.734], [-3.085, 1.776, -4.728], [-4.606, 4.433, -4.726], [-6.153, -3.553, -2.831], [-1.538, 4.441, -2.831], [-4.615, -0.888, -2.831], [-6.153, 1.776, -2.831], [-1.538, -0.888, -2.831], [-3.077, 1.776, -2.831], [-4.615, 4.441, -2.831], [-1.538, 0.888, -2.204], [-3.077, 3.553, -2.204], [-6.153, -1.776, -2.204], [-1.538, 6.217, -2.204], [-3.077, -1.776, -2.204], [-4.615, 0.888, -2.204], [-6.153, 3.553, -2.204], [-1.538, 0.888, -0.317], [-3.077, 3.553, -0.317], [-6.153, -1.776, -0.317], [-1.538, 6.217, -0.317], [-3.077, -1.776, -0.317], [-4.615, 0.888, -0.317], [-6.153, 3.553, -0.317], [-4.615, -2.664, 0.314], [-6.153, 0.0, 0.314], [-3.077, 0.0, 0.314], [-4.615, 2.664, 0.314], [0.0, 0.0, 0.314], [-1.538, 2.664, 0.314], [-3.077, 5.329, 0.314], [-4.615, -2.664, 2.206], [-6.153, 0.0, 2.206], [-3.077, 0.0, 2.206], [-4.615, 2.664, 2.206], [0.0, 0.0, 2.206], [-1.538, 2.664, 2.206], [-3.077, 5.329, 2.206], [-1.538, 0.888, 2.831], [-3.077, 3.553, 2.831], [-6.153, -1.776, 2.831], [-1.538, 6.217, 2.831], [-3.077, -1.776, 2.831], [-4.615, 0.888, 2.831], [-6.153, 3.553, 2.831], [-1.54, 0.888, 4.723], [-3.077, 3.552, 4.72], [-6.155, -1.778, 4.723], [-1.538, 6.217, 4.729], [-3.076, -1.776, 4.725], [-4.617, 0.89, 4.723], [-6.153, 3.55, 4.725], [-6.153, -3.556, 5.343], [-1.54, 4.438, 5.345], [-4.617, -0.887, 5.34], [-6.152, 1.776, 5.353], [-1.538, -0.886, 5.348], [-3.079, 1.777, 5.342], [-4.614, 4.439, 5.342], [-4.621, -0.887, 7.229], [-4.614, 4.439, 7.232], [-3.081, 1.777, 7.234], [-6.15, -3.558, 7.237], [-1.545, 4.432, 7.24], [-1.54, -0.885, 7.246], [-6.149, 1.773, 7.26], [-4.607, -2.661, 7.853], [-3.09, 0.004, 7.862], [-3.086, 5.328, 7.861], [-1.541, 2.648, 7.857], [-6.16, -0.014, 7.868], [-7.688, 2.664, 7.873], [-4.605, 2.672, 7.886], [-4.605, -2.656, 9.734], [-3.099, 0.002, 9.754], [-3.094, 5.332, 9.762], [-1.542, 2.634, 9.763], [-6.177, -0.026, 9.784], [-7.686, 2.667, 9.807], [-4.604, 2.671, 9.797], [-1.563, -0.88, 10.353], [-6.123, -3.527, 10.348], [-1.581, 4.408, 10.338], [-4.624, -0.9, 10.426], [-6.136, 1.755, 10.38], [-4.633, 4.455, 10.463], [-3.081, 1.758, 10.45], [-4.504, -0.863, 12.765], [-4.691, 4.767, 12.793], [-3.202, 1.552, 12.817], [-2.236, 4.008, 12.852], [-1.852, -0.693, 12.869], [-5.842, 1.462, 12.87], [-5.746, -3.261, 12.901], [-4.674, -1.849, 15.148], [-2.42, 2.647, 15.201], [-3.913, 0.562, 15.474], [-2.379, -1.418, 16.265], [-4.634, 4.18, 15.498], [-1.698, 0.826, 17.009], [-2.482, 4.695, 16.933], [-7.519, 1.694, 17.114], [-6.658, -2.25, 16.819], [-2.289, 2.752, 18.802], [-1.889, -1.369, 18.844], [-4.453, 4.266, 18.905], [-3.716, 0.46, 18.932], [-1.518, 0.805, 20.323], [-2.286, 4.792, 20.511], [-7.298, 1.741, 20.036], [-6.576, -2.258, 20.69]]}}, {"contact_face": "(001)", "contact_strains_percent": [3.4, -2.4], "area_angstrom2": 65.6, "formula": "C72Cu23Si80Te21", "electron_barrier_eV": 0.64, "hole_barrier_eV": 2.27, "interface_energy_J_per_m2": 1.94, "rough_electron_barrier_at_the_opposite_face_eV": 1.54, "k_mesh": [6, 2, 1], "largest_force_eV_per_angstrom": 0.095, "relaxation_settled": true, "thickest_mixed_layer_angstrom": 0.0, "contact_atoms": 44, "contact_atoms_over_3.6_angstrom_from_the_semiconductors": 27, "structure_from_the_learned_potential": {"lattice_angstrom": [[0.0, 5.329, 0.0], [-12.307, 0.0, 0.0], [3.214, 0.073, 41.92]], "species": ["Cu", "Te", "Te", "Te", "Cu", "Te", "Cu", "Te", "Cu", "Cu", "Cu", "Cu", "Cu", "Cu", "Cu", "Si", "Si", "Si", "Si", "Si", "Si", "Si", "C", "C", "C", "C", "C", "C", "C", "C", "Si", "Si", "Si", "Si", "Si", "Si", "Si", "Si", "C", "C", "C", "C", "C", "C", "C", "C", "Si", "Si", "Si", "Si", "Si", "Si", "Si", "Si", "C", "C", "C", "C", "C", "C", "C", "C", "Si", "Si", "Si", "Si", "Si", "Si", "Si", "Si", "C", "C", "C", "C", "C", "C", "C", "C", "Si", "Si", "Si", "Si", "Si", "Si", "Si", "Si", "C", "C", "C", "C", "C", "C", "C", "C", "Si", "Si", "Si", "Si", "Si", "Si", "Si", "Si", "C", "C", "C", "C", "C", "C", "C", "C", "Si", "Si", "Si", "Si", "Si", "Si", "Si", "Si", "C", "C", "C", "C", "C", "C", "C", "C", "Si", "Si", "Si", "Si", "Si", "Si", "Si", "Si", "C", "C", "C", "C", "C", "C", "C", "C", "Si", "Si", "Si", "Si", "Si", "Si", "Si", "Si", "C", "C", "C", "C", "C", "C", "C", "C", "Si", "Si", "Si", "Si", "Si", "Si", "Si", "Si", "Si", "Cu", "Cu", "Te", "Te", "Te", "Te", "Te", "Te", "Cu", "Te", "Te", "Te", "Te", "Te", "Cu", "Cu", "Cu", "Cu", "Cu", "Cu", "Cu", "Cu", "Cu", "Cu", "Te", "Te", "Te", "Te", "Te"], "cartesian_positions_angstrom": [[-8.103, 2.444, -17.862], [-2.256, 3.822, -16.205], [-10.579, 2.553, -17.488], [-6.442, 2.854, -15.911], [-8.938, 3.687, -15.778], [-10.401, 0.531, -15.514], [-7.901, 0.813, -14.955], [-1.876, 1.102, -15.083], [-1.542, 3.69, -13.741], [-7.586, 3.891, -13.685], [-12.106, 1.822, -13.635], [-9.586, 2.102, -13.58], [-3.724, 2.203, -13.62], [-6.186, 1.75, -13.521], [-1.874, 0.62, -12.414], [-8.027, 0.636, -12.402], [-12.042, 3.816, -12.304], [-5.767, 3.697, -12.242], [-4.61, 0.576, -12.217], [-9.39, 3.86, -12.187], [-10.737, 0.607, -12.178], [-3.2, 3.914, -12.173], [-7.722, 0.859, -10.476], [-1.556, 0.896, -10.431], [-12.277, 3.571, -10.414], [-6.111, 3.549, -10.378], [-9.231, 3.554, -10.342], [-4.633, 0.873, -10.355], [-3.079, 3.575, -10.333], [-10.776, 0.877, -10.335], [-0.042, 1.774, -9.822], [-3.062, 1.771, -9.795], [-6.173, 1.758, -9.812], [-1.525, 4.486, -9.785], [-7.674, 4.433, -9.78], [-9.234, 1.763, -9.774], [-10.773, 4.438, -9.693], [-4.602, 4.444, -9.683], [-6.169, 1.767, -7.902], [-3.081, 1.778, -7.88], [-0.008, 1.784, -7.898], [-9.23, 1.771, -7.881], [-7.685, 4.438, -7.886], [-1.529, 4.445, -7.878], [-10.772, 4.437, -7.834], [-4.614, 4.438, -7.825], [-1.542, 2.669, -7.247], [-4.62, 2.65, -7.238], [-7.694, 2.66, -7.244], [-10.778, 2.654, -7.235], [-0.007, 0.013, -7.234], [-3.066, 0.007, -7.233], [-9.224, -0.003, -7.233], [-6.157, 0.0, -7.23], [-9.228, 0.0, -5.344], [-10.771, 2.657, -5.342], [-6.159, 5.33, -5.34], [-7.693, 2.664, -5.35], [-3.077, 5.329, -5.339], [-4.623, 2.656, -5.342], [0.001, 0.003, -5.339], [-1.54, 2.668, -5.343], [-10.767, 4.438, -4.722], [-0.004, 1.777, -4.718], [-7.694, 4.439, -4.717], [-9.23, 1.776, -4.719], [-4.618, 4.438, -4.723], [-6.159, 1.774, -4.716], [-1.538, 4.444, -4.719], [-3.078, 1.777, -4.721], [-10.768, 4.441, -2.831], [0.0, 1.776, -2.831], [-7.692, 4.441, -2.831], [-9.23, 1.776, -2.831], [-4.615, 4.441, -2.831], [-6.153, 1.776, -2.831], [-1.538, 4.441, -2.831], [-3.077, 1.776, -2.831], [0.0, 3.553, -2.204], [-1.538, 0.888, -2.204], [-9.23, 3.553, -2.204], [-10.768, 0.888, -2.204], [-6.153, 3.553, -2.204], [-7.692, 0.888, -2.204], [-3.077, 3.553, -2.204], [-4.615, 0.888, -2.204], [0.0, 3.553, -0.317], [-1.538, 0.888, -0.317], [-9.23, 3.553, -0.317], [-10.768, 0.888, -0.317], [-6.153, 3.553, -0.317], [-7.692, 0.888, -0.317], [-3.077, 3.553, -0.317], [-4.615, 0.888, -0.317], [-9.23, 0.0, 0.314], [-10.768, 2.664, 0.314], [-6.153, 5.329, 0.314], [-7.692, 2.664, 0.314], [-3.077, 5.329, 0.314], [-4.615, 2.664, 0.314], [0.0, 0.0, 0.314], [-1.538, 2.664, 0.314], [-9.23, 0.0, 2.206], [-10.768, 2.664, 2.206], [-6.153, 5.329, 2.206], [-7.692, 2.664, 2.206], [-3.077, 5.329, 2.206], [-4.615, 2.664, 2.206], [0.0, 0.0, 2.206], [-1.538, 2.664, 2.206], [0.0, 3.553, 2.831], [-1.538, 0.888, 2.831], [-9.23, 3.553, 2.831], [-10.768, 0.888, 2.831], [-6.153, 3.553, 2.831], [-7.692, 0.888, 2.831], [-3.077, 3.553, 2.831], [-4.615, 0.888, 2.831], [-0.001, 3.562, 4.712], [-1.542, 0.892, 4.72], [-9.221, 3.554, 4.719], [-10.763, 0.895, 4.712], [-6.145, 3.546, 4.737], [-7.677, 0.886, 4.73], [-3.084, 3.549, 4.727], [-4.608, 0.88, 4.739], [-10.762, 4.446, 5.322], [0.001, 1.785, 5.318], [-7.683, 4.438, 5.354], [-9.218, 1.775, 5.334], [-4.616, 4.434, 5.373], [-6.141, 1.771, 5.364], [-1.547, 4.441, 5.332], [-3.078, 1.776, 5.354], [-12.299, 1.793, 7.197], [-1.548, 4.439, 7.226], [-10.763, 4.447, 7.206], [-9.212, 1.777, 7.224], [-3.071, 1.772, 7.266], [-7.689, 4.436, 7.262], [-4.62, 4.429, 7.297], [-6.141, 1.767, 7.288], [-0.004, 5.344, 7.782], [-1.522, 2.664, 7.842], [-10.751, 2.664, 7.812], [-3.074, 5.326, 7.877], [-9.233, 0.009, 7.849], [-7.691, 2.658, 7.886], [-6.162, 5.319, 7.907], [-4.6, 2.651, 7.912], [-0.02, 5.351, 9.653], [-10.743, 2.665, 9.695], [-1.492, 2.661, 9.761], [-3.078, 0.006, 9.81], [-9.265, 5.327, 9.759], [-7.699, 2.646, 9.798], [-6.174, 5.315, 9.865], [-4.586, 2.645, 9.893], [-10.831, 4.43, 10.245], [-12.234, 1.765, 10.321], [-1.492, 4.441, 10.345], [-7.759, 4.419, 10.4], [-6.176, 1.776, 10.44], [-4.61, 4.446, 10.44], [-2.989, 1.773, 10.444], [-9.263, 1.767, 10.474], [-11.9, 1.632, 12.686], [-1.997, 4.381, 12.592], [-9.244, 1.731, 12.776], [-11.706, 4.311, 12.681], [-8.295, 4.368, 12.902], [-4.56, 4.464, 13.0], [-2.31, 1.717, 13.014], [-6.406, 1.819, 13.015], [-10.67, 1.623, 14.897], [-3.857, 2.478, 18.212], [-6.381, 2.904, 17.801], [-3.877, 5.142, 17.803], [-11.263, 4.099, 17.837], [-8.76, 0.786, 17.806], [-1.331, 1.997, 17.841], [-7.5, 4.582, 19.477], [-5.202, 1.097, 19.673], [-12.472, 5.689, 19.526], [-10.044, 2.392, 19.4], [-2.34, 3.878, 19.501], [-7.579, 1.856, 20.012], [-5.161, 3.84, 20.049], [-12.359, 3.079, 20.084], [-10.023, 5.144, 19.956], [-2.55, 0.995, 20.07], [-8.845, 3.504, 21.557], [-6.39, 5.513, 21.718], [-1.36, 4.63, 21.755], [-11.209, 1.389, 21.67], [-3.785, 2.501, 21.725]]}, "structure_relaxed_in_r2scan": {"lattice_angstrom": [[0.0, 5.329, 0.0], [-12.307, 0.0, 0.0], [3.703, 0.151, 41.945]], "species": ["Cu", "Te", "Te", "Te", "Cu", "Te", "Cu", "Te", "Cu", "Cu", "Cu", "Cu", "Cu", "Cu", "Cu", "Si", "Si", "Si", "Si", "Si", "Si", "Si", "C", "C", "C", "C", "C", "C", "C", "C", "Si", "Si", "Si", "Si", "Si", "Si", "Si", "Si", "C", "C", "C", "C", "C", "C", "C", "C", "Si", "Si", "Si", "Si", "Si", "Si", "Si", "Si", "C", "C", "C", "C", "C", "C", "C", "C", "Si", "Si", "Si", "Si", "Si", "Si", "Si", "Si", "C", "C", "C", "C", "C", "C", "C", "C", "Si", "Si", "Si", "Si", "Si", "Si", "Si", "Si", "C", "C", "C", "C", "C", "C", "C", "C", "Si", "Si", "Si", "Si", "Si", "Si", "Si", "Si", "C", "C", "C", "C", "C", "C", "C", "C", "Si", "Si", "Si", "Si", "Si", "Si", "Si", "Si", "C", "C", "C", "C", "C", "C", "C", "C", "Si", "Si", "Si", "Si", "Si", "Si", "Si", "Si", "C", "C", "C", "C", "C", "C", "C", "C", "Si", "Si", "Si", "Si", "Si", "Si", "Si", "Si", "C", "C", "C", "C", "C", "C", "C", "C", "Si", "Si", "Si", "Si", "Si", "Si", "Si", "Si", "Si", "Cu", "Cu", "Te", "Te", "Te", "Te", "Te", "Te", "Cu", "Te", "Te", "Te", "Te", "Te", "Cu", "Cu", "Cu", "Cu", "Cu", "Cu", "Cu", "Cu", "Cu", "Cu", "Te", "Te", "Te", "Te", "Te"], "cartesian_positions_angstrom": [[-8.19, 2.379, -17.796], [-2.76, 3.598, -15.93], [-10.635, 2.72, -17.408], [-6.517, 2.769, -15.919], [-8.901, 3.811, -15.789], [-10.423, 0.615, -15.581], [-7.928, 0.761, -14.926], [-1.833, 0.956, -15.076], [-1.5, 3.629, -13.691], [-7.578, 3.848, -13.679], [-12.135, 1.804, -13.533], [-9.621, 2.108, -13.581], [-3.654, 2.234, -13.681], [-6.155, 1.692, -13.513], [-1.879, 0.611, -12.406], [-8.04, 0.645, -12.403], [-12.06, 3.823, -12.27], [-5.786, 3.673, -12.253], [-4.489, 0.611, -12.234], [-9.374, 3.857, -12.193], [-10.737, 0.583, -12.157], [-3.186, 3.892, -12.154], [-7.715, 0.865, -10.481], [-1.543, 0.898, -10.406], [-12.268, 3.573, -10.395], [-6.102, 3.558, -10.392], [-9.226, 3.556, -10.347], [-4.611, 0.878, -10.37], [-3.072, 3.577, -10.323], [-10.765, 0.87, -10.321], [-0.028, 1.774, -9.814], [-3.047, 1.774, -9.787], [-6.158, 1.763, -9.83], [-1.516, 4.486, -9.775], [-7.67, 4.439, -9.783], [-9.228, 1.766, -9.775], [-10.762, 4.438, -9.682], [-4.595, 4.451, -9.687], [-6.159, 1.774, -7.909], [-3.074, 1.78, -7.875], [0.003, 1.783, -7.888], [-9.218, 1.775, -7.879], [-7.676, 4.444, -7.886], [-1.523, 4.444, -7.869], [-10.76, 4.438, -7.825], [-4.61, 4.448, -7.828], [-1.532, 2.668, -7.249], [-4.613, 2.657, -7.249], [-7.683, 2.665, -7.254], [-10.768, 2.654, -7.238], [0.0, 0.011, -7.235], [-3.06, 0.008, -7.236], [-9.215, 0.002, -7.238], [-6.151, 0.009, -7.239], [-9.221, 0.001, -5.343], [-10.764, 2.66, -5.341], [-6.153, 5.334, -5.343], [-7.687, 2.668, -5.351], [-3.07, 5.331, -5.34], [-4.617, 2.661, -5.348], [0.003, 0.004, -5.338], [-1.535, 2.666, -5.345], [-10.765, 4.441, -4.726], [0.001, 1.778, -4.721], [-7.687, 4.442, -4.723], [-9.225, 1.777, -4.723], [-4.612, 4.441, -4.727], [-6.152, 1.778, -4.722], [-1.535, 4.441, -4.722], [-3.074, 1.778, -4.724], [-10.768, 4.441, -2.831], [0.0, 1.776, -2.831], [-7.692, 4.441, -2.831], [-9.23, 1.776, -2.831], [-4.615, 4.441, -2.831], [-6.153, 1.776, -2.831], [-1.538, 4.441, -2.831], [-3.077, 1.776, -2.831], [0.0, 3.553, -2.204], [-1.538, 0.888, -2.204], [-9.23, 3.553, -2.204], [-10.768, 0.888, -2.204], [-6.153, 3.553, -2.204], [-7.692, 0.888, -2.204], [-3.077, 3.553, -2.204], [-4.615, 0.888, -2.204], [0.0, 3.553, -0.317], [-1.538, 0.888, -0.317], [-9.23, 3.553, -0.317], [-10.768, 0.888, -0.317], [-6.153, 3.553, -0.317], [-7.692, 0.888, -0.317], [-3.077, 3.553, -0.317], [-4.615, 0.888, -0.317], [-9.23, 0.0, 0.314], [-10.768, 2.664, 0.314], [-6.153, 5.329, 0.314], [-7.692, 2.664, 0.314], [-3.077, 5.329, 0.314], [-4.615, 2.664, 0.314], [0.0, 0.0, 0.314], [-1.538, 2.664, 0.314], [-9.23, 0.0, 2.206], [-10.768, 2.664, 2.206], [-6.153, 5.329, 2.206], [-7.692, 2.664, 2.206], [-3.077, 5.329, 2.206], [-4.615, 2.664, 2.206], [0.0, 0.0, 2.206], [-1.538, 2.664, 2.206], [0.0, 3.553, 2.831], [-1.538, 0.888, 2.831], [-9.23, 3.553, 2.831], [-10.768, 0.888, 2.831], [-6.153, 3.553, 2.831], [-7.692, 0.888, 2.831], [-3.077, 3.553, 2.831], [-4.615, 0.888, 2.831], [-0.004, 3.556, 4.713], [-1.545, 0.888, 4.719], [-9.228, 3.551, 4.721], [-10.768, 0.891, 4.713], [-6.155, 3.546, 4.734], [-7.687, 0.885, 4.728], [-3.085, 3.551, 4.724], [-4.617, 0.882, 4.734], [-10.77, 4.443, 5.33], [-0.004, 1.78, 5.328], [-7.692, 4.438, 5.354], [-9.227, 1.773, 5.34], [-4.62, 4.433, 5.362], [-6.151, 1.771, 5.363], [-1.546, 4.439, 5.338], [-3.081, 1.777, 5.351], [-12.309, 1.781, 7.204], [-1.554, 4.44, 7.224], [-10.774, 4.441, 7.209], [-9.226, 1.77, 7.226], [-3.079, 1.779, 7.249], [-7.696, 4.436, 7.255], [-4.624, 4.432, 7.275], [-6.15, 1.77, 7.276], [-0.014, 5.334, 7.819], [-1.53, 2.665, 7.857], [-10.766, 2.661, 7.828], [-3.081, 5.335, 7.876], [-9.247, -0.002, 7.86], [-7.702, 2.656, 7.884], [-6.165, 5.321, 7.9], [-4.606, 2.655, 7.908], [-0.029, 5.333, 9.69], [-10.756, 2.657, 9.702], [-1.51, 2.658, 9.758], [-3.092, 0.01, 9.768], [-9.269, 5.317, 9.766], [-7.707, 2.647, 9.781], [-6.182, 5.317, 9.84], [-4.595, 2.653, 9.871], [-10.832, 4.419, 10.28], [-12.259, 1.76, 10.332], [-1.546, 4.44, 10.408], [-7.755, 4.413, 10.384], [-6.18, 1.779, 10.413], [-4.607, 4.456, 10.421], [-3.003, 1.762, 10.431], [-9.266, 1.761, 10.479], [-11.825, 1.701, 12.696], [-1.823, 4.415, 12.668], [-9.216, 1.736, 12.764], [-11.508, 4.353, 12.79], [-8.138, 4.3, 12.921], [-4.42, 4.511, 12.958], [-2.234, 1.736, 13.058], [-6.409, 1.833, 12.993], [-10.595, 1.66, 14.942], [-3.813, 2.539, 18.3], [-6.394, 2.873, 17.897], [-3.961, 5.179, 17.831], [-11.26, 4.126, 17.808], [-8.789, 0.717, 17.834], [-1.331, 1.985, 17.788], [-7.564, 4.533, 19.575], [-5.245, 1.147, 19.719], [-12.462, 5.765, 19.511], [-10.033, 2.402, 19.372], [-2.052, 4.075, 19.141], [-7.639, 1.831, 20.073], [-5.19, 3.895, 20.091], [-12.327, 3.077, 20.088], [-10.075, 5.087, 20.0], [-2.639, 0.94, 20.068], [-8.938, 3.438, 21.608], [-6.428, 5.536, 21.759], [-1.443, 4.561, 21.671], [-11.265, 1.354, 21.678], [-3.765, 2.519, 21.712]]}}], "notes_on_the_results": {"notes": ["the search could add or remove atoms at the chemical potentials given, as if from a reservoir, and the interface energy includes what that gained; had the two crystals been their only source, with pure elements left over, the same cells would give 2.13 J/m², or less if those elements reacted in turn", "the learned potential has this contact's own cell up to 4% from r²SCAN's, so its choice of cells, and the strain energy that the interface energy rests on, are less sure"]}, "run_times": ["structure search with the learned potential PET-MAD, 2 runs (154 to 196 atoms): 812 to 868 s each on 16 vCPUs (AMD EPYC).", "r²SCAN relaxation in our DFT code, 2 runs (154 to 196 atoms): 320 to 943 s each on 16 vCPUs (Intel Xeon).", "r²SCAN single point in our DFT code (154 atoms): 580 s on 16 vCPUs (Intel Xeon).", "r²SCAN single point in our DFT code (196 atoms): 243 s on 16 vCPUs (AMD EPYC)."]}